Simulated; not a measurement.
{"formula": "TaNi4Ir", "space_group": "F-43m", "property": "electric field gradients and quadrupole couplings", "method": {"name": "r²SCAN", "program": "our DFT code", "known_error": "In our tests on 74 crystals, none a known magnet or with a U, 83 quadrupole couplings lay typically 10% from the measured ones, but small ones can be far off, and in four salts with nearly degenerate d orbitals Fe's Mössbauer splittings were mostly 1.6 to 3 times too large."}, "notes": ["The gradients are for atoms at rest. Vzz is the tensor's principal value of largest size. A coupling is the size of eQVzz/h, for the isotope's tabulated quadrupole moment Q (Stone, IAEA, INDC(NDS)-0833, 2021).", "Spin–orbit coupling is left out, which can move the gradients at and beside Ta and Ir. In our tests it moved some heavy elements' by next to nothing, and Bi's in Bi₂Se₃ by over half.", "The gradient at Ni is less sure than the known error says. In our repeats of gradients over 0.3 × 10²¹ V/m² that passed our other checks, our DFT code's and VASP's sizes differed by over a quarter at 17 of 48 sites of Ni and 12 of 44 of Ir, against 4% of all others.", "The gradients are those of the magnetic state, whose order, uneven filling of the orbitals or slight distortion can give a site a gradient or an asymmetry that the structure's symmetry forbids. Where it makes a site's atoms differ, the largest is given. An NQR line leaves out the hyperfine field of that order, which would split it."], "caution": "The crystal's structure or ground state is in some doubt; see the notes after the results.", "structure": {"cell": {"a": 6.597}, "sites": [["Ta", "4a", 0, 0, 0], ["Ni", "16e", 0.624, 0.624, 0.624], ["Ir", "4c", 0.25, 0.25, 0.25]], "relaxed_in": "r²SCAN", "starting_structure": "a calculated one from the Alexandria database"}, "values": {"sites": {"Ta": {"Vzz_1e21_V_per_m2": 0.0}, "Ni": {"Vzz_1e21_V_per_m2": 0.83, "asymmetry": 0.0, "Vzz_axis": "along ⟨111⟩", "isotope": "61Ni", "quadrupole_coupling_size_MHz": 3.25, "highest_NQR_line_MHz": 1.63}, "Ir": {"Vzz_1e21_V_per_m2": 0.0}}}, "ground_state": {"method": "r²SCAN", "program": "our DFT code", "energy_above_hull_meV_per_atom": 13, "magnetic_order": "ferromagnetic"}, "notes_on_the_results": {"notes": ["Among the atoms of Ni, Vzz lies along 4 different directions.", "By Löwdin's projections, Ni's d orbitals hold 8.80 electrons, and dxy + dx²−y² − (dxz + dyz)/2 − dz² is +0.06, with z along the axis of Vzz. These counts move charge from anions to cations, so they compare only between sites with like neighbours, and to about 0.03 electron. A positive imbalance makes Vzz more positive, but uneven p orbitals, which aren't counted, often outweigh it.", "The remaining notes are on the crystal's structure and ground state.", "DFT often gives a metal weak moments that the real one lacks, so this one's may not be real."]}, "run_times": {"this_property": ["Our DFT code, r²SCAN single point with electric field gradients (6 atoms, 18×18×18 k-mesh, spin-polarised): 29 s on 16 vCPUs (AMD EPYC).", "Our DFT code, r²SCAN single point with electric field gradients (6 atoms, 14×14×14 k-mesh, spin-polarised): 59 s on 4 vCPUs (AMD EPYC).", "Our DFT code, r²SCAN single point (6 atoms, 12×12×12 k-mesh, spin-polarised): 48 s on 4 vCPUs (AMD EPYC).", "Together these used 15 vCPU-minutes."]}}